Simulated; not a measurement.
{"fragment": "CH2N(CH2)CH2CH2N", "formula": "C4H8N2", "face": "CoSi₂(110)", "about": "Part of a network of reactions for the thermal atomic layer deposition of CoSi2 on itself. The slab was cut from the crystal at rev-vdW-DF2's lattice (a = 5.349 Å), and is 7.6 Å thick, with its lowest 60% of atoms held and Co and Si outermost. In rev-vdW-DF2 its surface energy is 16% above that of the lowest face that was tried, (111), at chemical potentials midway between those of the film's equilibria with its two neighbouring solids. In rev-vdW-DF2's tests of this slab with Cl, CO and an adatom, a finer k-mesh than the energies' moved an energy of adsorption by up to 0.03 eV (1.8%), a wider cell (where the site was the same) by 0.02 eV (1.3%), and more held layers by 0.03 eV (1.8%), where the percentages are of those energies' mean size.", "method": "Plane-wave PAW DFT. rev-vdW-DF2 made the structures and vibrations, from starts that learned potentials proposed, and r²SCAN+rVV10, optB88-vdW and RPBE are single points on those structures. optB88-vdW is close kin to rev-vdW-DF2, so their agreement shows little, and RPBE has no dispersion, so it binds large fragments too weakly. A star marks what is adsorbed. Each fragment is alone in its cell on a clean face, where a film that grows is crowded and rough. Energies are electronic, with no zero-point energy unless they say so. The slab is Co30Si60, with its lowest 54 atoms held, in a cell of 1.21 nm² by 25 Å, with a dipole correction. Its k-mesh is 2×2 shifted for structures and 3×3 shifted for energies, which are extrapolated from a Gaussian smearing of 0.2 eV. Each energy had a search for lower electronic states. rev-vdW-DF2's also tested for a magnet, and the other methods have spin only where it found one. Free molecules and solids were relaxed in rev-vdW-DF2 too, in cells and meshes of their own, and each method has one cutoff for them and the slab. Atoms count as bonded within 1.22 times the sum of their covalent radii plus 0.1 Å, and hollows of different stacking aren't told apart. Wavenumbers are with the slab held still, so by the reduced mass the stretch of a bond to one of its atoms is too low, by up to about half where that atom is much the lighter.", "search": "The learned potential PET-MAD relaxed 112 starts, which were made by docking it at random sites. It then tried 96 changes to the lowest. Another learned potential relaxed 144 more starts. DFT relaxed 5 of the proposed structures.", "known_errors": ["Against 9 binding energies of H, O and small molecules on Ru, Rh and Ir, derived from measurements, the mean absolute error was 0.33 eV (29% of the mean size) in rev-vdW-DF2, 0.49 (43%) in r²SCAN+rVV10, 0.33 (29%) in optB88-vdW and 0.29 (25%) in RPBE. In rev-vdW-DF2, all of them were too strong. RPBE's error is mostly that of NH₃ and two alkanes, which it binds too weakly or not at all. In rev-vdW-DF2, 7 differences between them of over 0.2 eV (0.61 on average) were 25% off, and 100% had the right sign. So rev-vdW-DF2 missed our pass mark (0.2 eV and 25%, with differences under 50% off and 85% right in sign). Trends between faces are barely tested. No measured case had a halogen, a precursor or a large ligand, or was on Mo or a compound.", "A random 75 early fragments were searched again, about three times as hard and from another seed. In rev-vdW-DF2 that found a state over 0.1 eV lower (3% of a mean formation energy) in 6 of them, by at most 0.8 eV. The larger ones among them had had about 50 to 65 starts on PET-MAD, where later ones have 112."], "first_starts_that_became_something_else_on_PET-MAD": {"cyclo[CH2CH2N(CH2)CHN]* + H*": 7, "cyclo[CH2CH2N(CH2)CHNH]*": 4, "CH2N(CH2)CH2CHN* + H*": 3, "cyclo[CH2CH2N(CH2)CH2N]*": 3, "others": 13}, "formation_energy_eV": {"reaction": "4 CH4(g) + 2 NH3(g) → CH2N(CH2)CH2CH2N* + 7 H2(g)", "rev-vdW-DF2": 3.28, "r²SCAN+rVV10": 3.62, "optB88-vdW": 3.2, "RPBE": 5.63, "range": "2.43 eV, 62% of their mean size (0.42 eV without RPBE)", "signs": "agree"}, "in_rev-vdW-DF2": {"bonded": "C to 1 Co; N to 1 Co; C to 1 Si; N to 2 Si", "bonds_to_the_slab_Å": {"C1–Co(s)": [2.0], "N4–Co(s)": [2.01], "C5–Si(s)": [1.97], "N14–Si(s)": [1.76, 1.76]}, "own_bonds_Å": {"C1–N4": 1.42, "N4–C5": 1.48, "N4–C8": 1.48, "C8–C11": 1.53, "C11–N14": 1.45}, "bader_charge_e": -2.06, "bader_charges_e": {"C1": 0.17, "N4": -1.01, "C5": -0.29, "C8": 0.31, "C11": 0.38, "N14": -1.82}, "work_function_eV": {"clean": 5.09, "with_it": 4.02}, "d_band_centre_of_the_bonded_atoms_when_clean_eV": -1.17, "largest_move_of_a_slab_atom_Å": 0.3, "poses_and_their_eV_above_it_on_the_structures_mesh": [["C to 1 Co; N to 1 Co; C to 1 Si; N to 2 Si", 0.0], ["C to 1 Si (×2); N to 2 Si", 0.17], ["C to 1 Si (×2); H to 1 Co (×2); N to 2 Si", 0.36], ["C to 1 Si; N to 1 Co; C to 1 Co; N to 2 Si", 0.38]], "structure_Å": "C1 0.00 0.00 2.09; H2 0.34 0.91 2.59; H3 0.54 -0.90 2.39; N4 -1.41 -0.14 2.04; C5 -1.91 -1.53 1.84; H6 -3.00 -1.50 1.86; H7 -1.55 -2.19 2.64; C8 -2.21 0.75 2.90; H9 -2.13 0.40 3.94; H10 -1.74 1.75 2.83; C11 -3.69 0.83 2.51; H12 -4.13 1.67 3.08; H13 -4.22 -0.08 2.82; N14 -3.84 1.03 1.08; Co(s) -0.66 0.35 0.24; Si(s) -1.30 -2.05 0.04; Si(s) -5.16 0.62 -0.02; Si(s) -2.65 1.57 -0.09"}, "run_times": ["a search for a fragment's poses with the learned potential PET-MAD (104 atoms): 922 s on 16 vCPUs (AMD EPYC).", "relaxations with a learned potential, and not DFT (104 atoms): 32 s on one shared H100.", "rev-vdW-DF2 relaxation of a slab, 6 runs (90 to 104 atoms): 25 to 359 s each on 16 vCPUs (AMD EPYC, Intel Xeon).", "rev-vdW-DF2 single point on a slab, with a search for lower electronic states, 3 runs (90 to 104 atoms): 59 to 470 s each on 16 vCPUs (AMD EPYC, Intel Xeon).", "r²SCAN+rVV10 single point on a slab, with a search for lower electronic states, 2 runs (90 to 104 atoms): 132 to 197 s each on 16 vCPUs (AMD EPYC, Intel Xeon).", "optB88-vdW single point on a slab, with a search for lower electronic states, 2 runs (90 to 104 atoms): 80 to 154 s each on 16 vCPUs (AMD EPYC, Intel Xeon).", "RPBE single point on a slab, with a search for lower electronic states, 2 runs (90 to 104 atoms): 38 to 177 s each on 16 vCPUs (AMD EPYC, Intel Xeon).", "rev-vdW-DF2 force constants of an adsorbate by finite differences in the DFT code, 3 runs (104 atoms): 396 to 1,253 s each on 16 vCPUs (AMD EPYC, Intel Xeon)."]}